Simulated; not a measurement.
{"formula": "Ba3CaO4", "space_group": "Amm2", "property": "surface energy and band edges", "of": {"face": "(0 1 1)", "terminations": ["Ca, with BaO2 at 0.17 Å beneath it as cut", "O, with Ba2O at 0.39 Å beneath it as cut"]}, "method": {"name": "r²SCAN on a slab", "program": "dft"}, "notes": ["Those differ slightly, which adds to the error of any difference between the runs, and can by itself fail a check.", "The cut breaks 10.3 Ba–O (2.75 to 2.82 Å) and 3.4 Ca–O (2.24 Å) bonds per nm², for the two new faces together.", "The slab's two sides differ, so its energy and stress are their means, and any pair of numbers is in the order of the terminations.", "The slab is bare and stoichiometric. A learned potential (PET-OMat) chose its cut.", "The remaining notes are on the crystal's structure and ground state.", "The gap in r²SCAN is typically 20 to 30% too narrow, by our tests."], "caution": "Some of these results are doubtful; see the notes after them.", "values": {"mean_surface_energy_J_per_m2": null, "ionisation_energy_eV": null, "electron_affinity_eV": null}, "structure": {"cell": {"a": 5.317, "b": 7.775, "c": 7.768}, "sites": [["Ba", "2a", 0, 0, 0], ["Ba", "4e", 0.5, 0.2499, 0.246], ["Ca", "2a", 0, 0, 0.4725], ["O", "2b", 0.5, 0, 0.5049], ["O", "2b", 0.5, 0, 0.9955], ["O", "4d", 0, 0.2205, 0.2879]], "relaxed_in": "r²SCAN", "starting_structure": "a calculated one from the Open Quantum Materials Database", "slab": {"atoms": 32, "thickness_A": 22.0, "surface_cell": {"a": 5.32, "b": 5.5, "gamma": 90.0}}}, "ground_state": {"method": "r²SCAN", "program": "dft", "energy_above_hull_meV_per_atom": 103, "magnetic_order": "none"}, "notes_on_the_results": {"notes": ["As cut, the slab has an electric field inside, from a polar cut or from charge that passes between its sides, and it wasn't relaxed. Another termination of this face needn't have one. Such a field tilts a slab's levels, and makes its energy depend on its thickness. So its figures are unreliable, and none is given as a value."], "on_the_method": {"known_error": "None applies, since it gives no value."}}, "run_times": {"this_property": ["The learned potential PET-OMat, first guess at the structure, which DFT may not use (8 atoms): 9 s on 4 vCPUs (AMD EPYC).", "The learned potential PET-OMat, screening and relaxations of candidate slabs, 4 runs (at most 128 atoms): from 62 s (1 face) to 4.8 min (12 faces) on 16 vCPUs (AMD EPYC), summing to 10 min.", "r²SCAN single point, 6 runs: from 6 s (8 atoms, 80 k-points) to 94 s (8 atoms, 1,485 k-points) on 4 vCPUs, summing to 4.9 min.", "r²SCAN single point, 4 runs (cell with vacuum): from 28 s (40 atoms, 12 k-points) to 7.3 min (64 atoms, 55 k-points) on 16 vCPUs (Intel Xeon), summing to 12 min.", "r²SCAN single point (64 atoms, 8 k-points, cell with vacuum): 4 s on one H100 GPU.", "r²SCAN single point, 6 runs: from 5 s (8 atoms, 80 k-points) to 72 s (24 atoms, 12 k-points, cell with vacuum) on 4 vCPUs, summing to 3.0 min.", "r²SCAN relaxation in a fixed cell, 2 runs (24 atoms, cell with vacuum): 28 s (9 k-points, 7 steps) and 40 s (12 k-points, 4 steps) on 4 vCPUs.", "r²SCAN relaxation in a fixed cell (32 atoms, 9 k-points, cell with vacuum, 9 steps): 77 s on 4 vCPUs (Intel Xeon Platinum 8488C).", "r²SCAN relaxation in a fixed cell (40 atoms, 12 k-points, cell with vacuum, 8 steps): 37 s on 16 vCPUs (Intel Xeon).", "r²SCAN single point with band energies, 2 runs (cell with vacuum): 46 s (32 atoms, 16 k-points, bands at 24 k-points) and 54 s (40 atoms, 12 k-points, bands at 22 k-points) on 16 vCPUs (Intel Xeon).", "r²SCAN single point with band energies (8 atoms, 54 k-points, bands at 1 k-point): 7 s on 4 vCPUs (Intel Xeon 6975P-C).", "HSE06 single point with band energies (8 atoms, 54 k-points, bands at 1 k-point): 10 s on 16 vCPUs (Intel Xeon).", "HSE06 single point, 2 runs (24 atoms, cell with vacuum): 36 s (9 k-points) and 46 s (6 k-points) on 16 vCPUs (Intel Xeon).", "r²SCAN single point (32 atoms, 16 k-points, cell with vacuum): 97 s on 4 vCPUs (AMD EPYC 9R45).", "r²SCAN single point, 3 runs (32 atoms, cell with vacuum): from 37 s (16 k-points) to 3.7 min (110 k-points) on 16 vCPUs, summing to 6.1 min.", "Together these used 9.4 vCPU-hours and 4 s of an H100.", "These runs were for 6 cuts of its faces together."]}}